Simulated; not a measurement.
{"formula": "CuAu4Zn7", "space_group": "P-1", "property": "electric field gradients and quadrupole couplings", "method": {"name": "r²SCAN", "program": "dft", "known_error": "These runs use's own PAW data, which differ from the ground state's."}, "notes": ["The gradients are for atoms at rest. Vzz is the tensor's principal value of largest size. A coupling is the size of eQVzz/h, for the isotope's tabulated quadrupole moment Q (Stone, IAEA, INDC(NDS)-0833, 2021). A site's number counts its element's sites in the structure's order.", "Spin–orbit coupling is left out, which can move the gradients at and beside Au. In our tests it moved some heavy elements' by next to nothing, and Bi's in Bi₂Se₃ by over half.", "At Cu, Zn1, Zn2, Zn3 and Zn4, a coarser mesh of k-points may change the gradient by up to a quarter, or by 0.04 × 10²¹ V/m² where it is small."], "caution": "Some of these results are doubtful; see the notes after them.", "structure": {"cell": {"a": 4.979, "b": 5.443, "c": 7.173, "alpha": 108.2, "beta": 100.03, "gamma": 94.01}, "sites": [["Cu", "1a", 0, 0, 0], ["Au", "2i", 0.2267, 0.375, 0.6826], ["Au", "2i", 0.2903, 0.9292, 0.3145], ["Zn", "1c", 0, 0.5, 0], ["Zn", "2i", 0.1907, 0.8579, 0.6623], ["Zn", "2i", 0.2728, 0.4308, 0.3313], ["Zn", "2i", 0.4766, 0.2372, 0.0071]], "relaxed_in": "r²SCAN", "starting_structure": "a calculated one from the Alexandria database"}, "values": {"sites": {"Cu": {"Vzz_1e21_V_per_m2": -4.16, "asymmetry": 0.14, "isotope": "63Cu", "quadrupole_coupling_size_MHz": 22.2, "highest_NQR_line_MHz": 11.1}, "Au1": {"Vzz_1e21_V_per_m2": 5.38, "asymmetry": 0.53, "Vzz_axis": "at 79° to its shortest bond (to Zn)", "isotope": "197Au", "quadrupole_coupling_size_MHz": 71.1, "highest_NQR_line_MHz": 37.2}, "Au2": {"Vzz_1e21_V_per_m2": -6.82, "asymmetry": 0.47, "Vzz_axis": "at 17° to its shortest bond (to Cu)", "isotope": "197Au", "quadrupole_coupling_size_MHz": 90.2, "highest_NQR_line_MHz": 46.7}, "Zn1": {"Vzz_1e21_V_per_m2": -3.85, "asymmetry": 0.44, "isotope": "67Zn", "quadrupole_coupling_size_MHz": 11.4, "highest_NQR_line_MHz": 3.29}, "Zn2": {"Vzz_1e21_V_per_m2": -1.38, "asymmetry": 0.29, "isotope": "67Zn", "quadrupole_coupling_size_MHz": 4.09, "highest_NQR_line_MHz": 1.21}, "Zn3": {"Vzz_1e21_V_per_m2": -2.04, "asymmetry": 0.36, "isotope": "67Zn", "quadrupole_coupling_size_MHz": 6.01, "highest_NQR_line_MHz": 1.76}, "Zn4": {"Vzz_1e21_V_per_m2": -2.7, "asymmetry": 0.99, "isotope": "67Zn", "quadrupole_coupling_size_MHz": 7.95, "highest_NQR_line_MHz": 2.11}}}, "ground_state": {"method": "r²SCAN", "program": "dft", "energy_above_hull_meV_per_atom": 37, "magnetic_order": "none"}, "notes_on_the_results": {"notes": ["At Au1, a coarser mesh of k-points changes the gradient by 13%.", "At Au2, a coarser mesh of k-points changes the gradient by 8%.", "By Löwdin's projections in the DFT code, Au1's d orbitals hold 9.77 electrons, and dxy + dx²−y² − (dxz + dyz)/2 − dz² is −0.01, with z along the axis of Vzz; Au2's d orbitals hold 9.78 electrons, and dxy + dx²−y² − (dxz + dyz)/2 − dz² is 0.00, with z along the axis of Vzz. These counts move charge from anions to cations, so they compare only between sites with like neighbours, and to about 0.03 electron. A positive imbalance makes Vzz more positive, but uneven p orbitals, which aren't counted, often outweigh it.", "The gradient at Au1 and Au2 is less sure than the known error says. Those of linear gold(I) were 11 to 38% too small, and those of square-planar gold(III) up to 1.9 mm/s off, most of all where the measured one is near zero.", "Where the asymmetry is near 1, Vzz's sign and axis say little."]}, "run_times": {"this_property": ["r²SCAN single point with electric field gradients (12 atoms, 1,120 k-points): 77 s on 16 vCPUs (Intel Xeon).", "r²SCAN single point with electric field gradients on a coarser k-mesh as a check (12 atoms, 540 k-points): 65 s on 4 vCPUs (Intel Xeon).", "r²SCAN single point (12 atoms, 480 k-points): 39 s on 16 vCPUs (AMD EPYC).", "Together these used 35 vCPU-minutes."]}}